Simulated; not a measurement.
{"formula": "C18H14Cl2N2Zn", "space_group": "P-1", "property": "relaxed structure and formation energy", "method": {"name": "r²SCAN+rVV10", "program": "dft", "known_error": "On molecular and organic crystals with hydrogen in our tests, none with a Hubbard U, it put 14 formation energies 0.1 eV per atom below their measured enthalpies, and made volumes 5% too small, on average. Its competing phases and elements may have used any of our builds. Put on one zero, their energies agreed within 0.13 meV per atom in nine of ten, but about one magnetic run in fifty ended in another state."}, "notes": ["The hull is built from a list of measured and predicted phases of these elements, in the same method. Most of those were relaxed by a learned potential and then loosely by DFT, which in a few left the potential's cell as it was.", "The formation energy leaves out zero-point energy, which matters with so much hydrogen.", "The cohesive energy is relative to free atoms, and not to free molecules.", "An organic compound can lie far above the hull and still keep, since its bonds change only over high barriers.", "The groups are judged by their atoms' distances, and leave out bonds to metals.", "A label such as N1 counts that element's sites, in the structure's order.", "The formation energy is relative to N₂ molecules, H₂ molecules, hcp Zn, graphite and Cl₂ molecules.", "Our list of phases has no other structure of this formula, so none was compared.", "In a crystal of molecules, the gap in r²SCAN+rVV10 was typically 35 to 45% narrower than by G₀W₀ in our tests."], "values": {"formation_energy_eV_per_atom": -0.124, "energy_above_hull_meV_per_atom": 175, "cohesive_energy_eV_per_atom": 5.13, "band_gap_eV": 2.99, "gap_is_direct": false, "least_direct_gap_eV": 3.04, "density_g_per_cm3": 1.68, "volume_Å3_per_atom": 10.55, "magnetic_order": "none", "covalent_groups_of_non_metals_per_formula_unit": {"C9H7N": 2}, "dimensions_of_bonding": 0, "is_polar": false, "nearest_neighbours_Å": {"H–C": 1.08, "N–C": 1.32, "C–C": 1.37, "N–Zn": 2.03, "Zn–Cl": 2.24}, "neighbours": {"N1 and N2": "2 C at 1.32 to 1.37 Å (119° apart) and 1 Zn at 2.03 to 2.04 Å", "H1, H2, H3, H4, H5, H6, H7, H8, H9, H10, H11, H12, H13 and H14": "1 C at 1.08 to 1.09 Å", "Zn": "2 N at 2.03 and 2.04 Å and 2 Cl at 2.24 and 2.25 Å [ZnN₂Cl₂ tetrahedron, angles 106 to 115°]", "C1 and C14": "3 C at 1.41 to 1.43 Å", "C2 and C6": "1 H at 1.08 to 1.09 Å, 1 N at 1.32 to 1.33 Å and 1 C at 1.40 Å (N–C–C 123 to 124°)", "C3 and C8": "1 N at 1.37 Å and 2 C at 1.41 to 1.43 Å", "C4, C5, C7, C9, C10, C11, C12, C13, C15, C16, C17 and C18": "1 H at 1.08 to 1.09 Å and 2 C at 1.37 to 1.41 Å (C–C–C 119 to 121°)", "Cl1 and Cl2": "1 Zn at 2.24 to 2.25 Å"}, "lowest_mixture_of_other_formulas": [{"formula": "C", "share_of_atoms": 0.432}, {"formula": "Zn(NH3)2Cl2", "space_group": "Ima2", "share_of_atoms": 0.297, "formation_energy_eV_per_atom": -0.771, "structure_is_by_analogy": true}, {"formula": "CH4", "space_group": "I-43m", "share_of_atoms": 0.27, "formation_energy_eV_per_atom": -0.258, "structure_is_from": "the Materials Project"}], "energy_above_that_mixture_meV_per_atom": 175}, "structure": {"cell": {"a": 8.508, "b": 9.359, "c": 10.799, "alpha": 79.79, "beta": 72.51, "gamma": 73.14}, "sites": [["N", "2i", 0.0002, 0.0502, 0.2405], ["N", "2i", 0.094, 0.6723, 0.5684], ["H", "2i", 0.0302, 0.2211, 0.5709], ["H", "2i", 0.0966, 0.6647, 0.9979], ["H", "2i", 0.1307, 0.5907, 0.2682], ["H", "2i", 0.1776, 0.6281, 0.7905], ["H", "2i", 0.1901, 0.2134, 0.8784], ["H", "2i", 0.2417, 0.8614, 0.6515], ["H", "2i", 0.3324, 0.0114, 0.1474], ["H", "2i", 0.3758, 1.0231, 0.7218], ["H", "2i", 0.3442, 0.3671, 0.3308], ["H", "2i", 0.409, 0.6491, 0.9247], ["H", "2i", 0.3989, 0.4164, 0.8541], ["H", "2i", 0.4396, 0.7836, 0.2936], ["H", "2i", 0.5227, 0.8218, -0.001], ["H", "2i", 0.4986, 0.2281, 0.4958], ["Zn", "2i", 0.0917, 0.1967, 0.2994], ["C", "2i", 0.0385, 0.8484, 0.1121], ["C", "2i", 0.0691, 0.6832, 0.4511], ["C", "2i", 0.1054, 0.9468, 0.1565], ["C", "2i", 0.1503, 0.7409, 0.0277], ["C", "2i", 0.1382, 0.1397, 0.8438], ["C", "2i", 0.1646, 0.9434, 0.7193], ["C", "2i", 0.1583, 0.577, 0.3617], ["C", "2i", 0.216, 0.5531, 0.6037], ["C", "2i", 0.2397, 0.0361, 0.759], ["C", "2i", 0.2504, 0.5425, 0.7251], ["C", "2i", 0.2814, 0.9366, 0.1136], ["C", "2i", 0.2764, 0.4537, 0.3962], ["C", "2i", 0.3218, 0.732, 0.9886], ["C", "2i", 0.3094, 0.4391, 0.5186], ["C", "2i", 0.3736, 0.4239, 0.7602], ["C", "2i", 0.3869, 0.8311, 0.0313], ["C", "2i", 0.4323, 0.3169, 0.5591], ["C", "2i", 0.4647, 0.31, 0.6772], ["Cl", "2i", 0.1836, 0.3461, 0.1214], ["Cl", "2i", 0.2898, 0.0657, 0.4026]], "relaxed_in": "r²SCAN+rVV10", "before_relaxation": {"source": "a measured one from the Crystallography Open Database", "space_group": "P-1", "cell": {"a": 8.769, "b": 9.58, "c": 11.075, "alpha": 80.51, "beta": 72.55, "gamma": 71.89}, "sites": [["N", "2i", 0.0031, 0.0555, 0.2414], ["N", "2i", 0.0873, 0.6677, 0.5748], ["H", "2i", 0.0353, 0.2501, 0.5565], ["H", "2i", 0.0838, 0.6835, 0.997], ["H", "2i", 0.1349, 0.5882, 0.2772], ["H", "2i", 0.1633, 0.6243, 0.7968], ["H", "2i", 0.1875, 0.1993, 0.8574], ["H", "2i", 0.2271, 0.8545, 0.6585], ["H", "2i", 0.3207, 0.0143, 0.1383], ["H", "2i", 0.342, 0.9942, 0.699], ["H", "2i", 0.3432, 0.3727, 0.3388], ["H", "2i", 0.3553, 0.6599, 0.9186], ["H", "2i", 0.3677, 0.4284, 0.8586], ["H", "2i", 0.4602, 0.7628, 0.3], ["H", "2i", 0.4898, 0.8392, 0.02], ["H", "2i", 0.4949, 0.2397, 0.5], ["Zn", "2i", 0.0988, 0.1986, 0.2942], ["C", "2i", 0.0318, 0.8544, 0.1206], ["C", "2i", 0.0682, 0.6807, 0.4596], ["C", "2i", 0.1012, 0.951, 0.1579], ["C", "2i", 0.1365, 0.747, 0.0362], ["C", "2i", 0.1404, 0.1286, 0.8283], ["C", "2i", 0.1567, 0.9374, 0.7127], ["C", "2i", 0.16, 0.5787, 0.3693], ["C", "2i", 0.2103, 0.5499, 0.6066], ["C", "2i", 0.2317, 0.0271, 0.7467], ["C", "2i", 0.2394, 0.5366, 0.728], ["C", "2i", 0.2727, 0.9377, 0.1094], ["C", "2i", 0.2777, 0.4583, 0.401], ["C", "2i", 0.303, 0.7353, 0.9925], ["C", "2i", 0.3066, 0.4421, 0.5212], ["C", "2i", 0.3607, 0.4203, 0.7602], ["C", "2i", 0.3705, 0.8311, 0.0268], ["C", "2i", 0.4295, 0.322, 0.5586], ["C", "2i", 0.4562, 0.3122, 0.675], ["Cl", "2i", 0.1892, 0.3409, 0.1218], ["Cl", "2i", 0.2909, 0.0673, 0.3953]]}}, "measured": ["Measured at an unlisted temperature: a = 8.769 Å, b = 9.580 Å, c = 11.075 Å, α = 80.51°, β = 72.55° and γ = 71.89° (Acta Crystallographica C, 1998; COD 2007786). The relaxed volume is 7.1% smaller. In the measured cell, the relaxed fractional coordinates put every atom but H within 0.21 Å of its measured place, and every H within 0.59 Å. A measured place of H is often rough, above all where it was found with X-rays, which hardly see H and put it too near the atom that it is bonded to."], "notes_on_the_results": {"notes": ["DFT reaches this structure both by itself and after a learned potential has taken the relaxation's first steps. No distortion of lower symmetry was looked for, except any that an order of spins or orbitals brings, so the crystal may be unstable against one.", "Its volume ends 7% smaller than in the measured structure from which it began. The calculation leaves out thermal and zero-point expansion.", "The strongest bonds, judged by their lengths, form separate ZnC₁₈N₂H₁₄Cl₂ groups, and the shortest contact between those is H–H at 2.20 Å. Between atoms other than H it is C–Cl at 3.36 Å.", "No moments survive from a start with parallel spins.", "The band gap is indirect, from the zone-boundary point k = (0, 0, 0.5) to the zone-boundary point k = (0.5, 0, 0). The least direct gap lies at the zone-boundary point k = (0, 0.5, 0). Here k is in the reciprocal axes of the conventional cell."]}, "run_times": {"relaxation_and_ground_state": ["The learned potential PET-MAD, first guess at the structure, which DFT may not use (74 atoms): 63 s on 4 vCPUs (AMD EPYC).", "r²SCAN+rVV10 single point, 2 runs (74 atoms, 12 k-points, spin-polarised): 14 to 16 s each on 16 vCPUs.", "r²SCAN+rVV10 relaxation, 4 runs (74 atoms): from 9 s (18 k-points, 2 steps) to 58 s (12 k-points, 12 steps) on 16 vCPUs, summing to 2.1 min.", "r²SCAN+rVV10 single point with band energies, 3 runs (74 atoms, 18 k-points): from 9 s (bands at 15 k-points) to 47 s (bands at 68 k-points) on 16 vCPUs, summing to 88 s.", "Together these used 70 vCPU-minutes."]}}